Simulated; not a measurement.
{"formula": "Zr2FePdCu2In2", "space_group": "P-4m2", "property": "altermagnetism and spin splitting", "method": {"name": "r²SCAN", "program": "dft", "known_error": "Its classing of a given order agreed with a second analysis for all 137 antiferromagnets in our tests, so it is as sure as the calculated order and structure."}, "notes": ["In the calculated order, spins are opposed in all of the Fe–Fe pairs at 4.55 Å and in none at 6.43 Å. The real crystal's pattern can be another.", "The remaining notes are on the crystal's structure and ground state.", "r²SCAN puts the magnetic metals Cr, Fe and Co too low in energy beside many of their compounds, so one that has been made can seem unstable, most of all where that element is among its competing phases.", "r²SCAN can give a metal moments that are too large, or that the real one lacks, and can choose the wrong order."], "structure": {"cell": {"a": 4.547, "c": 6.476}, "sites": [["Zr", "2g", 0, 0.5, 0.2474], ["Fe", "1a", 0, 0, 0], ["Pd", "1c", 0.5, 0.5, 0.5], ["Cu", "1b", 0.5, 0.5, 0], ["Cu", "1d", 0, 0, 0.5], ["In", "2g", 0, 0.5, 0.7592]], "relaxed_in": "r²SCAN", "starting_structure": "a calculated one from the Open Quantum Materials Database"}, "values": {"is_altermagnet": false, "largest_spin_moment_within_a_sphere_μB": 2.31}, "ground_state": {"method": "r²SCAN", "program": "dft", "energy_above_hull_meV_per_atom": 54, "magnetic_order": "antiferromagnetic"}, "notes_on_the_results": {"notes": ["It isn't an altermagnet, since a translation takes one spin's atoms to the other's, which makes the two spins' bands the same at every k-point. None of the orders that were searched is one."]}}